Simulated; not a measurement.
{"formula": "Ca7HfN6", "space_group": "Ibam", "property": "effective masses", "method": {"name": "r²SCAN without spin–orbit coupling or phonons, as the bare bands' conductivity masses, averaged over each edge's carriers at 300 K", "program": "The DFT code and BoltzTraP2 26.3.1", "known_error": "In our tests against HSE06 with spin–orbit coupling, r²SCAN's mean masses were 8% off for the electrons of 12 semiconductors and 13% off for the holes of nine, which were mostly too light."}, "notes": ["A carrier's mass is the harmonic mean over directions.", "The distance to the next band is the least at one k-point, among the states within 0.1 eV of the edge.", "Coordinates of k are in the reciprocal axes of the conventional cell.", "The remaining notes are on the crystal's structure and ground state.", "The gap in r²SCAN is typically 20 to 30% too narrow, by our tests."], "values": {"electron_mass_mₑ": 0.43, "electron_masses_by_direction_mₑ": {"along a": 0.41, "along c": 0.42, "along b": 0.47}, "electron_density_of_states_mass_mₑ": 0.42, "effective_density_of_conduction_states_at_300_K_per_cm3": 6.8e+18, "conduction_bottom_at": "Γ", "distance_to_the_next_conduction_band_eV": 1.07, "hole_mass_mₑ": 2.2, "hole_masses_by_direction_mₑ": {"along c": 1.7, "along a": 2.5, "along b": 2.6}, "hole_density_of_states_mass_mₑ": 2.6, "effective_density_of_valence_states_at_300_K_per_cm3": 1e+20, "valence_top_at": "zone-boundary point k = (0, 0, 1)", "distance_to_the_next_valence_band_eV": 0.0}, "structure": {"cell": {"a": 6.349, "b": 11.692, "c": 12.944}, "sites": [["Ca", "4a", 0, 0, 0.25], ["Ca", "8j", 0.2185, 0.0428, 0], ["Ca", "16k", 0.1148, 0.2727, 0.1219], ["Hf", "4b", 0.5, 0, 0.25], ["N", "8j", 0.1196, 0.8429, 0], ["N", "16k", 0.1979, 0.3923, 0.3283]], "relaxed_in": "r²SCAN", "starting_structure": "a calculated one from the Materials Project"}, "ground_state": {"method": "r²SCAN", "program": "dft", "energy_above_hull_meV_per_atom": 53, "magnetic_order": "none"}, "run_times": {"this_property": ["r²SCAN single point with band energies, 5 runs (28 atoms, 24 k-points): from 13 s (bands at 31 k-points) to 48 s (bands at 320 k-points) on 16 vCPUs (AMD EPYC), summing to 2.8 min.", "r²SCAN single point with band energies (28 atoms, 24 k-points, bands at 1 k-point): 15 s on 4 vCPUs (AMD EPYC).", "BoltzTraP2, band interpolation and Boltzmann transport (28 atoms, 11 bands, 274 irreducible k-points): 5 s on 4 vCPUs (AMD EPYC).", "Together these used 45 vCPU-minutes."]}}